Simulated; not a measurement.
{"formula": "CsCaPSe4", "space_group": "P2_1/m", "property": "orbital make-up of the electronic states", "method": {"name": "r²SCAN+rVV10, with Löwdin's projections of the states", "program": "our DFT code", "known_error": "In our tests on 61 crystals, our DFT code and VASP agreed within 0.05 eV on a centre and 1 point on a share nine times in ten, but another choice of orbitals often changes a share by 10 to 60% of itself, and typically moves a centre by 0.1 eV, or by 0.3 for an early metal's d and 0.7 for a metal's p."}, "notes": ["Our DFT code projects the states on free atoms' orbitals, made orthogonal by Löwdin's method, and our own script averages over energy, so counts and shares are approximate.", "A shell's centre is the mean energy of the middle 80% of its filled states, over all its element's atoms, and its marks are the means around their 10% and 90% points. Its count includes its share of the bonds, so a formally empty shell has one too.", "Energies are from the valence-band top, and states are counted down to −17 eV. A shell may have gaps between its marks, so its centre is a mean and needn't be a level. Weight in a distant band can pull a mark far out, and the centre too.", "The shares of the highest filled and the lowest empty state are means over any states that are degenerate with them. Those within 0.3 eV can differ, since a flatter band nearby can outweigh that state.", "The rest of the states lies in shells that aren't named, such as most elements' outer s, or in no orbital, as between the atoms. At the lowest empty state it is so large that the named shells are a poor description. Most metals' empty p shells aren't projected on, so their neighbours' counts and shares take in part of that weight.", "The empty d shell of Ca is projected on for the shares, and not for the counts.", "The empty d shell of Cs isn't projected on, so the other atoms' shares take in part of that weight.", "The d shell of Ca is wide enough to take in part of the neighbours' states, so its weight in the filled states can be too high.", "These states are calculated without spin–orbit coupling, which would split Cs 5p and Se 4p.", "The remaining notes are on the crystal's structure and ground state.", "The gap in r²SCAN+rVV10 is typically 20 to 30% too narrow, by our tests."], "structure": {"cell": {"a": 6.654, "b": 7.042, "c": 9.592, "beta": 109.4}, "sites": [["Cs", "2e", 0.2327, 0.25, 0.4323], ["Ca", "2e", 0.2657, 0.25, 0.9536], ["P", "2e", 0.6957, 0.25, 0.8262], ["Se", "2e", 0.8872, 0.25, 0.6786], ["Se", "2e", 0.8974, 0.25, 0.06], ["Se", "4f", 0.4829, -0.0002, 0.7874]], "relaxed_in": "r²SCAN+rVV10", "starting_structure": "a calculated one from the Alexandria database"}, "values": {"filled_shells": {"Cs 5p": {"electrons_per_atom": 6.0, "centre_eV": -7.91, "lower_mark_eV": -8.2, "upper_mark_eV": -7.7}, "P 3p": {"electrons_per_atom": 3.0, "centre_eV": null, "lower_mark_eV": null, "upper_mark_eV": -4.2}, "Se 4p": {"electrons_per_atom": 4.8, "centre_eV": -1.84, "lower_mark_eV": -5.2, "upper_mark_eV": -0.4}}, "shares_within_0.3_eV_of_the_valence_band_top_percent": {"Se 4p": 95, "Ca 3d": 3, "the rest": 2}, "shares_within_0.3_eV_of_the_conduction_band_bottom_percent": {"Se 4p": 51, "Ca 3d": 8, "P 3p": 1, "the rest": 39}, "shares_of_the_highest_filled_state_percent": {"Se 4p": 98, "Ca 3d": 1, "the rest": 1}, "shares_of_the_lowest_empty_state_percent": {"Se 4p": 51, "Ca 3d": 7, "P 3p": 1, "the rest": 41}}, "ground_state": {"method": "r²SCAN+rVV10", "program": "our DFT code", "energy_above_hull_meV_per_atom": 2, "magnetic_order": "none"}, "notes_on_the_results": {"notes": ["Part of P 3p lies far down, among the s bands, which pull its lower mark down to −12.6 eV, and can pull its centre too, which comes out at −6.48 eV, so neither is given as a value.", "The highest energy at which Cs 5p holds most of the states is −7.64 eV, and the next band begins 2.55 eV above that."]}, "run_times": {"this_property": ["Our DFT code, r²SCAN+rVV10 single point with density of states, 2 runs (14 atoms, 48 k-points, 432-point k-mesh for the density of states): 44 to 71 s each on 16 vCPUs (Intel Xeon).", "Of these, the runs added for the analysis of the shells (methods run: r²SCAN+rVV10) used 12 vCPU-minutes.", "Of these, the runs added for the analysis of the band edges (methods run: r²SCAN+rVV10) used 19 vCPU-minutes.", "A calculation may also rest on runs that weren't added for it."]}}